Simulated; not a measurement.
{"formula": "AuI", "space_group": "Cmme", "property": "electric field gradients and quadrupole couplings", "method": {"name": "r²SCAN+rVV10", "program": "dft", "known_error": "These runs use's own PAW data, which differ from the ground state's."}, "notes": ["The gradients are for atoms at rest. Vzz is the tensor's principal value of largest size. A coupling is the size of eQVzz/h, for the isotope's tabulated quadrupole moment Q (Stone, IAEA, INDC(NDS)-0833, 2021).", "Spin–orbit coupling is left out, which can move the gradients at and beside Au and I. In our tests it moved some heavy elements' by next to nothing, and Bi's in Bi₂Se₃ by over half.", "The remaining notes are on the crystal's structure and ground state.", "In our tests on compounds of Rh, Ir, Pd, Pt or Au with oxygen or a halogen, the gap in r²SCAN+rVV10 was typically 30 to 50% narrower than HSE06's, which may itself be too wide.", "With spin–orbit coupling a gap in r²SCAN+rVV10 is usually too narrow, so it needn't be nearer the real one than the gap without."], "caution": "Some of these results are doubtful; see the notes after them.", "values": {"sites": {"Au": {"Vzz_1e21_V_per_m2": -26.3, "asymmetry": 0.1, "Vzz_axis": "towards a neighbouring I", "isotope": "197Au", "quadrupole_coupling_size_MHz": 347, "highest_NQR_line_MHz": 174}, "I": {"Vzz_1e21_V_per_m2": -60.0, "asymmetry": 0.86, "isotope": "127I", "quadrupole_coupling_size_MHz": 998, "highest_NQR_line_MHz": 270}}}, "structure": {"cell": {"a": 5.789, "b": 6.155, "c": 7.219}, "sites": [["Au", "4e", 0.25, 0.25, 0], ["I", "4g", 0, 0.25, 0.3048]], "relaxed_in": "r²SCAN+rVV10", "starting_structure": "a calculated one from the Alexandria database"}, "ground_state": {"method": "r²SCAN+rVV10", "program": "dft", "energy_above_hull_meV_per_atom": 6, "magnetic_order": "none"}, "notes_on_the_results": {"notes": ["Among the atoms of Au, Vzz lies along 2 different directions.", "By Löwdin's projections in the DFT code, Au's d orbitals hold 9.78 electrons, and dxy + dx²−y² − (dxz + dyz)/2 − dz² is +0.13, with z along the axis of Vzz. These counts move charge from anions to cations, so they compare only between sites with like neighbours, and to about 0.03 electron. A positive imbalance makes Vzz more positive, but uneven p orbitals, which aren't counted, often outweigh it.", "The gradient at Au is less sure than the known error says. Those of linear gold(I) were 11 to 38% too small, and those of square-planar gold(III) up to 1.9 mm/s off, most of all where the measured one is near zero.", "Where the asymmetry is near 1, Vzz's sign and axis say little.", "The remaining notes are on the crystal's structure and ground state.", "The crystal's relaxation moved far from the starting structure.", "The crystal's relaxation began in space group C2/m with 4 atoms in the primitive cell, and ended within 0.03 Å of the higher symmetry of space group Cmme."]}, "run_times": {"this_property": ["r²SCAN+rVV10 single point with electric field gradients (4 atoms, 300 k-points): 17 s on 4 vCPUs (Intel Xeon).", "r²SCAN+rVV10 single point (4 atoms, 300 k-points): 14 s on 4 vCPUs (Intel Xeon).", "Together these used 2.1 vCPU-minutes."]}}